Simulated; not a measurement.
{"formula": "C10H22O4SeSn2", "space_group": "P-1", "property": "band gap", "method": {"name": "HSE06, without phonons or spin–orbit coupling, but for the values that name the coupling", "program": "dft", "known_error": "In our tests on crystals other than halides to which it gave 4 to 6 eV, HSE06 missed 14 measured band gaps by 0.4 eV on average, nearly always too narrow, and 28 edges of absorption by as much, either way."}, "notes": ["HSE06's band edges were sought on its k-mesh, at points where the ground state's bands lie at or near their edges, and where its own levels pointed to a narrower gap. So a place that symmetry doesn't fix is usually taken from those bands, and is only rough.", "The change that spin–orbit coupling makes to the gap is from HSE06 made self-consistent with it.", "Coordinates of k are in the reciprocal axes of the conventional cell."], "structure": {"cell": {"a": 8.093, "b": 9.909, "c": 10.769, "alpha": 99.57, "beta": 100.98, "gamma": 110.69}, "sites": [["Sn", "2i", 0.1286, 0.4675, 0.2924], ["Sn", "2i", 0.3024, 0.097, 0.7596], ["H", "2i", 0.0788, 0.6023, 0.953], ["H", "2i", 0.0575, 1.0026, 0.2535], ["H", "2i", 0.0493, 0.7074, 0.2742], ["H", "2i", 0.0639, 0.9864, 0.8974], ["H", "2i", 0.0254, 0.7562, 0.9291], ["H", "2i", 0.0626, 0.1612, 0.8769], ["H", "2i", 0.1276, 0.2467, 0.405], ["H", "2i", 0.1385, 0.3998, 0.0381], ["H", "2i", 0.1392, -0.0146, 0.4981], ["H", "2i", 0.1221, 0.7133, 0.441], ["H", "2i", 0.1697, 0.4081, 0.5288], ["H", "2i", 0.2881, 0.7698, 0.3518], ["H", "2i", 0.3505, 0.3931, 0.4637], ["H", "2i", 0.3713, 1.0088, 0.5314], ["H", "2i", 0.3495, 0.7272, 0.1054], ["H", "2i", 0.362, 0.592, 0.8801], ["H", "2i", 0.3158, 0.1672, 0.5297], ["H", "2i", 0.3612, 0.9088, 0.1648], ["H", "2i", 0.4241, 0.666, 0.5885], ["H", "2i", 0.4215, 0.391, 0.0321], ["H", "2i", 0.436, 0.8689, 0.0237], ["H", "2i", 0.4992, 0.8643, 0.6418], ["C", "2i", 0.0305, 0.3646, 0.0874], ["C", "2i", 0.0643, 0.0561, 0.8292], ["C", "2i", 0.151, 0.6921, 0.3466], ["C", "2i", 0.204, 0.3668, 0.4412], ["C", "2i", 0.262, 0.7365, 0.6999], ["C", "2i", 0.2784, 0.0604, 0.5545], ["C", "2i", 0.4291, 0.8455, 0.1184], ["C", "2i", 0.4407, 0.7586, 0.667], ["C", "2i", 0.4657, 0.4438, 0.7869], ["C", "2i", 0.4941, 0.5939, 0.87], ["O", "2i", 0.1567, 0.6016, 0.6853], ["O", "2i", 0.2234, 0.8447, 0.7412], ["O", "2i", 0.3328, 0.3359, 0.8], ["O", "2i", 0.432, 0.5724, 0.2826], ["Se", "2i", 0.3726, 0.2261, 0.1783]], "relaxed_in": "r²SCAN+rVV10", "starting_structure": "a measured one from the Crystallography Open Database"}, "values": {"band_gap_eV": 4.99, "gap_type": "direct", "valence_top_at": "near k = (0, 0.2, 0.02)", "conduction_bottom_at": "near k = (0, 0.2, 0.02)", "least_direct_gap_eV": 4.99, "band_gap_with_spin_orbit_eV": 4.99, "least_direct_gap_with_spin_orbit_eV": 4.99}, "ground_state": {"method": "r²SCAN+rVV10", "program": "dft", "energy_above_hull_meV_per_atom": 173, "band_gap_eV": 4.03, "band_gap_with_spin_orbit_eV": 4.02, "magnetic_order": "none"}, "notes_on_the_results": {"notes": ["The valence bands are as high at the zone-boundary point k = (0, 0.5, −0.5), to within 0.01 eV.", "The remaining notes are on the crystal's structure and ground state.", "Its volume ends 10% smaller and its cell's c ends 6% shorter than in the measured structure from which it began. The calculation leaves out thermal and zero-point expansion."]}, "run_times": {"this_property": ["HSE06 single point with band energies, 2 runs (78 atoms, 8 k-points): 36 s (bands at 4 k-points) and 40 s (bands at 6 k-points) on 32 vCPUs (AMD EPYC).", "HSE06+SOC single point with band energies (78 atoms, 8 k-points, bands at 4 k-points): 3.9 min on 32 vCPUs (AMD EPYC).", "Together these used 2.7 vCPU-hours."]}}